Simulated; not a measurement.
{"material": "amorphous SiO₂/largely crystalline HfO₂ with an oxide layer of 75% Be and 25% Sr", "family": "dipole layers between amorphous silica and largely crystalline hafnia", "design": {"dopant": "Be", "codopant": "Sr", "share": 25}, "added_cations_1e14_per_cm2": {"Be": 5.44, "Sr": 1.81}, "method": "Learned potentials made this structure. NEP89 quenched the two films, and PET-MAD relaxed them, and then, with every mass set to 25 u, melted the middle of the stack at 5000 K, held it at 3200 K for 4.5 ps, cooled it to 1400 K in 9 ps and then to 100 K, and relaxed it. r²SCAN at 500 eV (PAW, Γ point, dipole correction) then relaxed it for up to 12 steps, towards 0.12 eV/Å. Atoms tagged 0 stayed where the potentials put them, and those tagged 2 moved as one body. The undoped stacks' and crystalline oxides' values were calculated beforehand in the DFT code, with the same PAW files. A threshold shift is the vacuum step of a blank, which is the same stack with a layer of HfO₂, less this stack's.", "check_against_measurements": "This method missed its check: for six elements, differences between mean shifts were 0.32 V off, where 0.25 was allowed and predicting no change gives 0.44. That supports a large change's direction, and not its size. The other quantities are unchecked. No measured shift was compared for Be. Measured with Sr alone, in other stacks: the most negative of five caps of unknown dose (Kirsch et al., Applied Physics Letters, 2008), whose shifts were 0.25 to 0.6 V in size (Sivasubramani et al., VLSI Symposium 2007).", "limits": "There is no silicon channel, gate metal or fixed charge, and the layer was put at the interface by hand. The potentials have no explicit long-range electrostatics. PET-MAD's energies favour large dipoles more than r²SCAN's do, so it probably exaggerates differences between layers. The slab's free faces can set its gap. The melt's height is fixed by an assumed volume for each oxide, which the added thickness mostly repeats.", "note": "This is one small glass. Its step scatters from glass to glass by 0.6 to 1.2 V, depending on the layer, so only the mean of many is a prediction. A state's shares are as the DFT code divides it among the atoms, and another division would give other shares.", "zero_of_the_shifts": "The blank only adds HfO₂ to HfO₂, which should shift nothing, yet its vacuum step lies 0.26 ± 0.05 V from that of the stack with no layer, for an unknown cause. So the zero of these shifts is unsure by about that much, and those from the blank were mostly more negative than the measured ones.", "threshold_shift_of_all_cells_V": {"mean": -0.321, "standard_error": 0.072, "cells": 128, "mean_from_the_stack_with_no_layer": -0.056}, "r2SCAN": {"vacuum_step_hafnia_less_silica_eV": -0.423, "slab_gap_eV": 4.181, "highest_filled_state_shares": {"O": 0.94, "Si": 0.01, "Hf": 0.02, "Be": 0.03, "Sr": 0.0}, "lowest_empty_state_shares": {"O": 0.63, "Si": 0.18, "Hf": 0.0, "Be": 0.01, "Sr": 0.18}, "threshold_shift_V": -1.222, "largest_force_left_eV_per_angstrom": 0.09, "dopants": {"Be": {"effective_coordination_number": 2.89, "oxygen_bond_angstrom": 1.551, "share_of_its_oxygens_on_Si": 0.5, "share_of_its_oxygens_on_Hf": 0.5}, "Sr": {"effective_coordination_number": 4.07, "oxygen_bond_angstrom": 2.494, "share_of_its_oxygens_on_Si": 0.6, "share_of_its_oxygens_on_Hf": 0.4}}, "Si_O_Si_bridges": 43, "oxygens_on_one_Si": 10, "O_O_bonds": 0}, "structure_from_the_learned_potentials": {"cell_angstrom": [10.5, 10.5, 28.0], "elements": "O O O O O O Si Si Si O O O Si O Si Si Si Si O O O O O Si O O O Si O O Si O O O Si O O O Si O O Si O O O O O Si Si O Si O O O O O Si O O Si O Si O Si Si Si O O Si O O O O Hf Hf O Hf Hf O O Hf O O O Hf O O O O O O O Hf O Hf O O O O O Hf Hf O O O Hf Hf Hf O Hf O Hf O O O Hf O Hf O O O O O Hf O O O O O Hf O O Hf O Hf O O O Hf O O Hf Hf O O O O Be O O Be Sr Be Sr O O O Be Be Be", "tags": "1100110000001101000110000111010110110110110000010000101110000101010101111222211212222121212221212122212221121111211212122121111222121111111122121111111111111111", "positions_angstrom": [[10.233, 5.604, 12.867], [3.492, 5.152, 10.724], [2.245, 6.961, 6.093], [9.739, 0.756, 5.307], [1.244, 0.993, 11.114], [6.309, 0.056, 10.621], [4.377, 3.445, 6.875], [8.325, 4.834, 6.655], [2.793, 5.748, 7.022], [3.972, 4.904, 6.242], [1.731, 2.239, 8.945], [9.006, 8.667, 5.634], [6.253, 9.467, 13.854], [5.011, 9.084, 12.889], [6.05, 4.673, 8.883], [7.526, 0.559, 11.581], [5.438, 9.182, 6.711], [8.047, 7.608, 6.432], [8.058, 1.578, 7.078], [3.253, 2.63, 11.191], [3.922, 7.718, 10.814], [2.16, 9.079, 7.844], [0.265, 2.458, 6.883], [9.608, 6.411, 8.666], [4.755, 3.789, 8.435], [7.002, 3.801, 9.784], [3.729, 6.809, 13.331], [0.065, 10.339, 11.205], [3.973, 8.956, 6.036], [8.753, 7.577, 11.892], [6.451, 1.424, 6.955], [7.519, 2.169, 11.928], [3.248, 4.264, 13.27], [10.213, 9.863, 7.514], [9.096, 6.022, 11.806], [2.175, 5.514, 15.209], [1.187, 9.284, 5.436], [5.595, 6.103, 9.49], [3.876, 3.998, 11.808], [9.506, 5.06, 7.768], [9.513, 5.773, 10.176], [3.523, 5.529, 14.299], [5.422, 9.258, 8.354], [1.712, 4.614, 7.494], [3.032, 2.526, 6.761], [6.487, 8.022, 6.305], [5.645, 2.652, 6.243], [4.04, 6.42, 9.847], [9.346, 2.083, 6.217], [3.34, 6.514, 8.334], [2.411, 8.58, 6.308], [6.914, 4.845, 7.502], [7.443, 10.143, 12.89], [8.411, 7.38, 8.04], [0.447, 9.371, 9.982], [9.058, 0.498, 10.896], [2.541, 1.554, 10.238], [0.404, 7.352, 8.437], [8.251, 6.157, 5.718], [1.647, 2.975, 7.516], [6.047, 0.08, 6.152], [3.75, 8.155, 12.427], [5.942, 1.275, 8.488], [6.971, 3.607, 12.586], [10.173, 9.781, 5.893], [5.28, 0.088, 9.354], [8.738, 3.546, 5.734], [3.721, 0.495, 9.768], [0.667, 8.96, 8.458], [5.461, 3.862, 12.1], [10.468, 9.658, 12.68], [2.409, 8.973, 12.595], [3.65, 3.966, 17.128], [1.983, 4.42, 21.161], [8.98, 4.413, 21.167], [0.231, 0.278, 20.869], [0.236, 7.003, 22.262], [7.374, 8.226, 18.446], [5.5, 9.478, 18.981], [7.234, 5.528, 20.882], [9.18, 0.23, 17.022], [7.234, 0.279, 20.876], [5.485, 5.859, 22.693], [0.215, 3.0, 20.678], [3.732, 1.75, 22.262], [3.343, 6.469, 17.764], [1.981, 0.61, 22.679], [9.44, 7.714, 14.399], [5.48, 3.048, 22.646], [2.016, 9.03, 18.963], [1.991, 8.303, 22.625], [3.75, 8.252, 20.674], [0.227, 1.751, 22.261], [0.218, 3.979, 17.066], [3.741, 7.005, 22.262], [8.672, 1.037, 15.271], [8.987, 8.3, 22.639], [3.841, 9.359, 16.925], [1.987, 5.863, 22.685], [1.974, 3.05, 22.628], [5.486, 9.665, 21.158], [0.112, 8.175, 18.61], [8.983, 0.605, 22.687], [3.736, 0.279, 20.867], [5.491, 8.301, 22.637], [7.141, 2.94, 18.492], [5.389, 0.273, 17.126], [5.486, 4.414, 21.17], [8.075, 7.275, 16.711], [3.624, 2.586, 18.585], [6.622, 2.11, 16.457], [5.138, 5.383, 17.263], [5.478, 0.605, 22.685], [8.846, 1.705, 18.38], [1.925, 4.089, 19.04], [7.23, 1.751, 22.269], [3.65, 1.352, 16.883], [8.982, 9.664, 21.16], [1.748, 10.4, 14.835], [8.989, 5.858, 22.691], [3.74, 3.0, 20.681], [9.052, 9.511, 19.003], [3.738, 5.527, 20.877], [1.996, 0.095, 16.717], [5.505, 1.627, 18.697], [5.495, 4.209, 19.001], [9.383, 5.246, 15.364], [8.974, 3.048, 22.645], [7.228, 2.998, 20.684], [1.984, 9.669, 21.154], [7.288, 9.87, 17.153], [0.232, 5.526, 20.876], [3.902, 8.211, 18.554], [1.936, 1.485, 18.793], [0.267, 2.643, 18.564], [8.872, 4.178, 18.967], [0.403, 1.45, 16.793], [7.098, 4.475, 16.918], [1.92, 5.15, 17.147], [8.928, 6.945, 18.952], [0.23, 8.25, 20.676], [7.238, 7.005, 22.268], [9.105, 5.566, 17.334], [7.24, 8.249, 20.679], [0.219, 9.388, 16.996], [5.954, 0.21, 14.926], [7.985, 4.784, 12.06], [8.104, 7.722, 15.224], [6.825, 8.219, 14.615], [5.719, 7.036, 18.27], [9.842, 6.199, 14.276], [10.178, 3.007, 14.828], [6.843, 3.486, 15.681], [9.076, 3.166, 10.038], [4.836, 5.432, 15.271], [0.494, 6.536, 17.53], [7.132, 3.364, 14.188], [7.156, 1.21, 15.222], [9.432, 8.398, 13.016], [1.467, 9.668, 13.53]]}, "structure_after_r2SCAN": {"cell_angstrom": [10.5, 10.5, 28.0], "elements": "O O O O O O Si Si Si O O O Si O Si Si Si Si O O O O O Si O O O Si O O Si O O O Si O O O Si O O Si O O O O O Si Si O Si O O O O O Si O O Si O Si O Si Si Si O O Si O O O O Hf Hf O Hf Hf O O Hf O O O Hf O O O O O O O Hf O Hf O O O O O Hf Hf O O O Hf Hf Hf O Hf O Hf O O O Hf O Hf O O O O O Hf O O O O O Hf O O Hf O Hf O O O Hf O O Hf Hf O O O O Be O O Be Sr Be Sr O O O Be Be Be", "tags": "1100110000001101000110000111010110110110110000010000101110000101010101111222211212222121212221212122212221121111211212122121111222121111111122121111111111111111", "positions_angstrom": [[10.22, 5.707, 12.785], [3.443, 5.186, 10.666], [2.245, 6.961, 6.093], [9.739, 0.756, 5.307], [1.212, 1.02, 11.089], [6.303, 0.065, 10.583], [4.377, 3.445, 6.875], [8.325, 4.834, 6.655], [2.793, 5.748, 7.022], [3.972, 4.904, 6.242], [1.731, 2.239, 8.945], [9.006, 8.667, 5.634], [6.17, 9.534, 13.681], [4.938, 9.214, 12.685], [6.05, 4.673, 8.883], [7.53, 0.582, 11.502], [5.438, 9.182, 6.711], [8.047, 7.608, 6.432], [8.058, 1.578, 7.078], [3.209, 2.652, 11.175], [3.89, 7.793, 10.687], [2.16, 9.079, 7.844], [0.265, 2.458, 6.883], [9.608, 6.411, 8.666], [4.755, 3.789, 8.435], [7.02, 3.798, 9.76], [3.654, 6.922, 13.162], [0.04, 10.368, 11.155], [3.973, 8.956, 6.036], [8.684, 7.619, 11.746], [6.451, 1.424, 6.955], [7.511, 2.189, 11.841], [3.223, 4.342, 13.19], [10.213, 9.863, 7.514], [9.064, 6.07, 11.737], [2.079, 5.696, 15.016], [1.187, 9.284, 5.436], [5.596, 6.097, 9.496], [3.836, 4.035, 11.74], [9.506, 5.06, 7.768], [9.526, 5.756, 10.147], [3.446, 5.664, 14.148], [5.422, 9.258, 8.354], [1.712, 4.614, 7.494], [3.032, 2.526, 6.761], [6.487, 8.022, 6.305], [5.645, 2.652, 6.243], [4.039, 6.443, 9.819], [9.346, 2.083, 6.217], [3.34, 6.514, 8.334], [2.411, 8.58, 6.308], [6.914, 4.845, 7.502], [7.467, 10.123, 12.783], [8.411, 7.38, 8.04], [0.442, 9.379, 9.966], [9.053, 0.542, 10.801], [2.531, 1.554, 10.234], [0.404, 7.352, 8.437], [8.251, 6.157, 5.718], [1.647, 2.975, 7.516], [6.047, 0.08, 6.152], [3.68, 8.267, 12.271], [5.942, 1.275, 8.488], [6.931, 3.642, 12.443], [10.173, 9.781, 5.893], [5.262, 0.089, 9.342], [8.738, 3.546, 5.734], [3.708, 0.503, 9.755], [0.667, 8.96, 8.458], [5.429, 3.898, 11.946], [10.389, 9.691, 12.614], [2.335, 9.082, 12.416], [3.532, 4.059, 16.873], [1.856, 4.518, 20.911], [8.853, 4.512, 20.917], [0.104, 0.376, 20.619], [0.109, 7.101, 22.012], [7.239, 8.325, 18.214], [5.378, 9.58, 18.733], [7.107, 5.627, 20.632], [9.056, 0.318, 16.782], [7.107, 0.378, 20.626], [5.358, 5.958, 22.443], [0.088, 3.098, 20.428], [3.605, 1.848, 22.012], [3.221, 6.541, 17.589], [1.854, 0.708, 22.429], [9.285, 7.791, 14.266], [5.352, 3.146, 22.396], [1.892, 9.176, 18.669], [1.864, 8.401, 22.375], [3.623, 8.35, 20.423], [0.1, 1.85, 22.011], [0.113, 4.066, 16.839], [3.614, 7.103, 22.011], [8.549, 1.137, 15.038], [8.859, 8.399, 22.389], [3.746, 9.425, 16.676], [1.86, 5.962, 22.435], [1.847, 3.148, 22.378], [5.359, 9.763, 20.907], [-0.018, 8.273, 18.367], [8.855, 0.703, 22.437], [3.608, 0.378, 20.617], [5.364, 8.4, 22.387], [7.018, 3.008, 18.279], [5.271, 0.357, 16.897], [5.358, 4.512, 20.92], [7.881, 7.305, 16.516], [3.515, 2.683, 18.341], [6.495, 2.182, 16.246], [5.026, 5.481, 17.083], [5.35, 0.703, 22.434], [8.718, 1.805, 18.134], [1.81, 4.177, 18.795], [7.103, 1.849, 22.019], [3.531, 1.427, 16.67], [8.854, 9.762, 20.91], [1.678, 10.448, 14.692], [8.862, 5.956, 22.441], [3.613, 3.099, 20.43], [8.924, 9.614, 18.752], [3.611, 5.625, 20.627], [1.888, 0.145, 16.584], [5.39, 1.709, 18.473], [5.348, 4.282, 18.769], [9.231, 5.323, 15.185], [8.846, 3.146, 22.394], [7.101, 3.096, 20.434], [1.857, 9.767, 20.903], [7.17, 9.943, 16.897], [0.105, 5.624, 20.626], [3.784, 8.302, 18.316], [1.819, 1.577, 18.561], [0.151, 2.727, 18.331], [8.756, 4.267, 18.742], [0.283, 1.524, 16.579], [6.975, 4.543, 16.726], [1.803, 5.253, 16.937], [8.806, 7.051, 18.734], [0.103, 8.349, 20.426], [7.111, 7.103, 22.018], [8.979, 5.652, 17.152], [7.113, 8.348, 20.428], [0.067, 9.46, 16.745], [5.86, 0.314, 14.685], [7.977, 4.814, 11.987], [7.93, 7.762, 15.047], [6.649, 8.249, 14.438], [5.583, 7.134, 18.081], [9.751, 6.299, 14.166], [10.06, 3.098, 14.66], [6.717, 3.566, 15.514], [9.115, 3.187, 9.973], [4.764, 5.576, 15.094], [0.367, 6.622, 17.315], [7.031, 3.4, 14.038], [7.039, 1.328, 15.0], [9.285, 8.477, 12.895], [1.402, 9.713, 13.412]]}, "run_times": ["melt and quench of 2 cells with the learned potential PET-MAD, 64 runs (160 atoms): 2,404 to 5,234 s each on 4 vCPUs (AMD EPYC, Intel Xeon).", "r²SCAN relaxation, 128 runs (160 atoms): 104 to 851 s each on 16 vCPUs (AMD EPYC, Intel Xeon).", "HSE06 single point, 4 runs (160 atoms): 372 to 573 s each on 16 vCPUs (AMD EPYC, Intel Xeon)."]}